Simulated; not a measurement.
{"formula": "K3LaU2Te6", "space_group": "C2/m", "property": "relaxed structure and formation energy", "method": {"name": "r²SCAN+rVV10", "program": "dft", "known_error": "On compounds of Pa to Cm in our tests, with or without rVV10, it missed over 50 measured formation enthalpies by 0.07 to 0.08 eV per atom and 147 volumes by 2.2% on average. Its competing phases and elements may have used any of our builds. Put on one zero, their energies agreed within 0.13 meV per atom in nine of ten, but about one magnetic run in fifty ended in another state."}, "notes": ["A learned potential took the relaxation's first steps, and DFT finished it. No distortion of lower symmetry was looked for, except any that an order of spins or orbitals brings, so the crystal may be unstable against one.", "The values with spin–orbit coupling rest on a further run, with no atom moved and the spins started along c. All the others leave it out. With Pa to Cm we haven't tested the coupling's effect on the formation energy against measurement, and it can differ much between functionals and between programs.", "The hull is built from a list of measured and predicted phases of these elements, in the same method. Most of those were relaxed by a learned potential and then loosely by DFT, which in a few left the potential's cell as it was.", "In our tests the cohesive energies of Th to Cm missed by up to 1 eV per atom.", "A label such as K1 counts that element's sites, in the structure's order.", "The formation energy is relative to bcc K, double hcp La, α-U and trigonal Te.", "Our list of phases has no other structure of this formula, so none was compared.", "A partly filled 5f shell has several states in r²SCAN, and a calculation can end in one that is up to 0.1 eV per atom above the lowest, with another gap and another ranking of the magnetic orders.", "The moments on uranium are the spins alone, without the orbital moment, which opposes the spin and is usually as large or larger. The real moments on uranium, and their order, may be quite different, or they may vanish.", "Uranium has no stable isotope, so this crystal is radioactive.", "Its gap is called direct or indirect in the zone of the magnetic cell, which is twice as large as the crystal's primitive cell and folds its bands.", "With moments on an open 5f shell, the gap in r²SCAN+rVV10 was typically one to two thirds of HSE06's in our tests, both without spin–orbit coupling, which may narrow them.", "With spin–orbit coupling a gap in r²SCAN+rVV10 is usually too narrow, so it needn't be nearer the real one than the gap without.", "r²SCAN+rVV10 can choose the wrong magnetic order, or give one to a crystal that really has none."], "caution": "Some of these results are doubtful; see the notes after them.", "values": {"formation_energy_eV_per_atom": -1.415, "energy_above_hull_meV_per_atom": 0, "cohesive_energy_eV_per_atom": 4.25, "band_gap_eV": 0.57, "gap_is_direct": true, "least_direct_gap_eV": 0.57, "density_g_per_cm3": 5.54, "volume_Å3_per_atom": 37.43, "magnetic_order": "antiferromagnetic", "kind_of_order_is_decided_in_this_method": true, "net_moment_μB_per_formula_unit": 0.0, "formation_energy_with_spin_orbit_eV_per_atom": -1.39, "band_gap_with_spin_orbit_eV": 0.4, "dimensions_of_bonding": 3, "is_polar": false, "nearest_neighbours_Å": {"U–Te": 3.19, "La–Te": 3.23, "K–Te": 3.48}, "neighbours": {"K1": "6 Te (2 at 3.48 and 4 at 3.52 Å) [KTe₆ octahedron, angles 82 to 98°]", "K2": "6 Te (2 at 3.49, 2 at 3.51 and 2 at 3.52 Å) [KTe₆ octahedron, angles 82 to 99°]", "La": "6 Te at 3.23 Å [LaTe₆ octahedron]", "U": "6 Te at 3.19 Å [UTe₆ octahedron]", "Te1": "2 U at 3.19 Å, 1 La at 3.23 Å and 3 K (1 at 3.48 and 2 at 3.51 Å)", "Te2": "2 U at 3.19 Å, 1 La at 3.23 Å and 3 K (1 at 3.49 and 2 at 3.52 Å)"}, "lowest_mixture_of_other_formulas": [{"formula": "KUTe2", "space_group": "R-3m", "share_of_atoms": 0.667, "formation_energy_eV_per_atom": -1.249, "structure_is_from": "Alexandria"}, {"formula": "KLaTe2", "space_group": "R-3m", "share_of_atoms": 0.333, "formation_energy_eV_per_atom": -1.745, "structure_is_from": "the Materials Project"}], "energy_above_that_mixture_meV_per_atom": -1}, "structure": {"cell": {"a": 8.006, "b": 13.86, "c": 8.525, "beta": 108.24}, "sites": [["K", "2a", 0, 0, 0], ["K", "4g", 0, 0.3348, 0], ["La", "2d", 0, 0.5, 0.5], ["U", "4h", 0, 0.1667, 0.5], ["Te", "4i", 0.2351, 0, 0.7186], ["Te", "8j", 0.2419, 0.3312, 0.719]], "relaxed_in": "r²SCAN+rVV10", "before_relaxation": {"source": "a calculated one from the Alexandria database", "space_group": "C2/m", "cell": {"a": 7.936, "b": 13.747, "c": 8.683, "beta": 107.75}, "sites": [["K", "2a", 0, 0, 0], ["K", "4g", 0, 0.3358, 0], ["La", "2d", 0, 0.5, 0.5], ["U", "4h", 0, 0.1671, 0.5], ["Te", "4i", 0.2286, 0, 0.713], ["Te", "8j", 0.2426, 0.329, 0.7138]]}}, "notes_on_the_results": {"notes": ["Through its 6 Te, La shares edges with 6 U. Through its 6 Te, U shares edges with 3 La and 3 U. That count leaves out K.", "Spin–orbit coupling changes the gap by at most a third, and on average narrows the direct gaps by under a third of the least one, so the bands are taken not to be inverted by it. Its band edges weren't searched for again with spin–orbit coupling, so its gap with that may be too wide."]}, "run_times": {"relaxation_and_ground_state": ["The learned potential PET-OMat, first guess at the structure, which DFT may not use (12 atoms): 9 s on 4 vCPUs (AMD EPYC).", "r²SCAN+rVV10 single point, 5 runs (12 atoms, spin-polarised): from 1.9 min to 7.7 min (both of those: 3×3×3 k-mesh, light settings) on 4 vCPUs (Intel Xeon), summing to 21 min.", "r²SCAN+rVV10 single point, 9 runs (spin-polarised): from 27 s (12 atoms, 32 k-points, light settings) to 8.7 min (12 atoms, 128 k-points) on 16 vCPUs, summing to 25 min.", "r²SCAN+rVV10 single point (24 atoms, 48 k-points, spin-polarised): 28 min on 32 vCPUs (Intel Xeon).", "r²SCAN+rVV10 relaxation, 3 runs (12 atoms, spin-polarised): from 5.9 min (100 k-points, 2 steps) to 8.3 min (45 k-points, 8 steps) on 16 vCPUs (Intel Xeon), summing to 21 min.", "r²SCAN+rVV10 relaxation, 2 runs (24 atoms, spin-polarised, 4 steps): 41 min (64 k-points) and 43 min (48 k-points) on 32 vCPUs (Intel Xeon).", "r²SCAN+rVV10 single point (12 atoms, 3×3×3 k-mesh, light settings): 30 s on 4 vCPUs (Intel Xeon).", "r²SCAN+rVV10 single point, 2 runs (24 atoms, 18 k-points, spin-polarised, light settings): 34 to 36 s each on 16 vCPUs (Intel Xeon).", "r²SCAN+rVV10 relaxation, with its SCF unconverged (24 atoms, 64 k-points, spin-polarised): 16 min on 16 vCPUs (Intel Xeon).", "r²SCAN+rVV10 single point with band energies, 3 runs (24 atoms, spin-polarised): from 2.4 min (18 k-points, bands at 13 k-points) to 10 min (64 k-points, bands at 116 k-points) on 16 vCPUs (Intel Xeon), summing to 20 min.", "r²SCAN+rVV10+SOC single point with band energies (24 atoms, 18 k-points, bands at 13 k-points): 4.7 min on 16 vCPUs (Intel Xeon).", "Together these used 85 vCPU-hours."]}}